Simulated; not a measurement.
{"formula": "GaVI4", "space_group": "P2/m", "property": "Bader charges", "method": {"name": "r²SCAN+U+rVV10 (U = 1 eV on V), with Bader's analysis of the density", "program": "our DFT code", "known_error": "In our tests on over 100 crystals, our DFT code's and VASP's mean charges of an element differed by 0.01 e in the median, and by about 0.3 e at most, in perchlorates, where our DFT code's match a calculation with all the electrons."}, "notes": ["Sites are numbered by element in the order of the structure's list, and are given only where an element's atoms differ by 0.05 e or more.", "A Bader charge is not an oxidation state: in a salt it's usually smaller, and in an alloy it also counts how the atoms share the space.", "Our own script averages the atoms' charges, and gives any maximum of the density on a bond between two like atoms of a non-metal or metalloid to those atoms.", "Electrons between the atoms, as in an electride, count as an atom's unless the density has a maximum there.", "The values leave out spin–orbit coupling.", "The remaining notes are on the crystal's structure and ground state.", "r²SCAN+U+rVV10 can choose the wrong magnetic order, or give one to a crystal that really has none."], "caution": "The crystal's structure or ground state is in some doubt; see the notes after the results.", "values": {"mean_charges_e": {"Ga": 0.74, "V": 1.24, "I": -0.49}, "charges_of_unlike_sites_e": {"I1": -0.52, "I2": -0.47}, "mean_basin_volumes_Å3": {"Ga": 17.2, "V": 13.1, "I": 42.4}}, "structure": {"cell": {"a": 6.725, "b": 4.108, "c": 7.249, "beta": 91.37}, "sites": [["Ga", "1a", 0, 0, 0], ["V", "1f", 0, 0.5, 0.5], ["I", "2m", 0.2385, 0, 0.3447], ["I", "2n", 0.2474, 0.5, 0.8208]], "relaxed_in": "r²SCAN+U+rVV10 (U = 1 eV on V)", "starting_structure": "a calculated one from the Alexandria database"}, "ground_state": {"method": "r²SCAN+U+rVV10", "program": "our DFT code", "energy_above_hull_meV_per_atom": 68, "magnetic_order": "antiferromagnetic", "kind_of_order_is_decided_in_this_method": false}, "notes_on_the_results": {"notes": ["The remaining notes are on the crystal's structure and ground state.", "The magnetic order is undecided, since the lowest states are too close to rank with confidence.", "The crystal comes out as a metal with its U, which suits insulators: a U favours moments, and an order of charges or orbitals that would open a gap can be missed."]}, "run_times": {"this_property": ["Our DFT code, r²SCAN+U+rVV10 single point with Bader charges (12 atoms, 224 k-points, spin-polarised): 71 s on 16 vCPUs (Intel Xeon)."]}}